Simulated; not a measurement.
{"material": "K₀.₅Na₀.₅TaO₃/YAl₀.₅Sc₀.₅O₃ on SrTiO₃(001)", "family": "junctions of perovskite oxides", "design": {"substrate": "SrTiO3", "face": "001", "first": "K0.5Na0.5TaO3", "second": "YAl0.5Sc0.5O3"}, "junction": "K₀.₅Na₀.₅TaO₃/YAl₀.₅Sc₀.₅O₃ on SrTiO₃(001)", "structure": "perovskite", "substrate": "SrTiO₃", "face": "(001)", "method": {"program": "dft", "version": "0.2.0 for most permittivities and relaxations of superlattices", "settings": "PAW at 520 eV. Each layer is relaxed in r²SCAN as a strained bulk crystal. Its band edges are those of a dielectric-dependent hybrid, which is PBE0 with its share of exact exchange set once to the inverse of the layer's electronic permittivity in r²SCAN. r²SCAN adds the shifts from a finer k-mesh and from spin–orbit coupling. The potentials at the atoms of an r²SCAN superlattice line up the two layers, whose middles are held while the interfaces relax, and the barriers are the mean of its two interfaces'."}, "check_against_measurements": {"summary": "The barrier for holes was compared with five measured junctions (Schafranek et al., 2011; Treske et al., 2015; Baniecki et al., 2017; Kim et al., 2019; Hoffmann et al., 2026), which are too few for a verdict. Two of the five are photoemission values that their authors think 0.3 and 0.4 eV too small, and two more junctions were left out since laboratories disagree. Its mean error was 0.58 eV in a value, more than the measured values' mean size of 0.34 eV, and 0.43 eV in a change between two junctions, which beats predicting no change (0.73 eV) only through one of the five. Two barriers calculated as 1.1 eV were measured as 0.16 and 0.30 eV, and one calculated as −0.54 eV as 0.15 eV. HSE06, which hadn't been chosen beforehand, did better on the same five, with 0.37 eV in a value and 0.16 eV in a change. The barrier for electrons did worse than predicting no change, with a mean error of 1.2 eV on six junctions, whose values were derived from valence offsets and gaps, or from tunnelling fits that their authors call underestimates (Kim et al., 2017 and 2019; Cho et al., 2021). Alloys and the gaps are unchecked.", "properties": {"barrier for holes": {"bar": "missed, with too few cases, an error in a change of 0.43 eV, against a bar of 0.35 and 0.73 for predicting no change, and an error in a value of 0.58 eV, against a bar of 0.17", "least_change_taken_as_resolved": "0.75 eV"}}, "failed": {"barrier for electrons": "an error in a change of 0.83 eV, against a bar of 0.13 and 0.27 for predicting no change"}}, "warnings": "An alloy is one small ordered cell, the interfaces are undoped, and the atoms don't vibrate. Whether a layer could be grown, or would relax its strain, separate or take another structure, is untested. Each bulk layer keeps a centre of inversion, so a ferroelectric is calculated unpolarised. The superlattice's free planes can polarise. In five junctions with a titanate, barring their moves in the plane changed the r²SCAN line-up by up to 0.05 eV. Relaxed in the DFT code's r²SCAN, eleven alloys' lattice constants lay from 0.1% below to 0.8% above the interpolated ones, so an alloy's strains can be out by that much. Two B cations in equal amounts are in rock-salt order, whose gap may be far from a random alloy's. The layers share an AO plane at one interface and a BO₂ plane at the other, and the barriers are the mean of the two. Those planes leave no charge even where the cations' valences differ, so any electron gas is left out.", "definitions": "The barrier for electrons is the second layer's conduction edge less the first's, and that for holes is the first's valence edge less the second's. Of the four methods, the last is the result, and the only one that the check against measurements speaks of. The substrate only sets the lattice in the plane. Strain is positive under tension, against a lattice that in an alloy is interpolated linearly between calculated ones.", "barriers_from_the_first_layer_into_the_second_eV": {"r²SCAN": {"electrons": 2.399, "holes": -0.33}, "HSE06": {"electrons": 2.586, "holes": -0.269}, "dielectric-dependent hybrid": {"electrons": 2.686, "holes": -0.076}, "that hybrid with spin–orbit coupling": {"electrons": 2.832, "holes": -0.085}}, "calculated_alignment": "between straddling and staggered, as one barrier is under 0.1 eV", "layers": [{"material": "K₀.₅Na₀.₅TaO₃", "is_an_ordered_model_of_an_alloy": true, "strains_along_the_cell_vectors_in_the_plane_percent": [-0.77, -0.77], "principal_strains_in_the_plane_percent": [-0.77, -0.77], "strain_along_the_growth_percent": 1.34, "mean_bonds_A": {"Ta–O": 1.974}, "mean_B_O_B_angles_degrees": {"in the plane": 168.3, "across the plane": 180.0}, "electronic_permittivity_r2scan": 4.78, "share_of_exact_exchange": 0.209, "orbitals_of_the_edges_r2scan": {"valence": {"O 2p": 0.999}, "conduction": {"O 2p": 0.012, "Ta 5d": 0.988}}, "gap_eV": {"r²SCAN": 2.805, "HSE06": 3.76, "dielectric-dependent hybrid": 4.149, "that hybrid with spin–orbit coupling": 4.009}, "structure_before_relaxing_A": {"symbols": ["O", "O", "O", "O", "O", "O", "O", "O", "O", "O", "O", "O", "Ta", "Ta", "Ta", "Ta", "K", "Na", "K", "Na"], "cell": [[5.524, 0.0, 0.0], [0.0, 5.524, 0.0], [0.0, 0.0, 7.909714]], "positions": [[1.2429, 1.5191, -0.197741], [4.0049, 1.2429, 0.197741], [1.5191, 4.2811, -0.197741], [4.2811, 4.0049, 0.197741], [0.276203, 0.0, 1.977429], [2.485797, 2.762, 1.977429], [1.5191, 1.2429, 4.152598], [4.2811, 1.5191, 3.757116], [1.2429, 4.0049, 4.152598], [4.0049, 4.2811, 3.757116], [-0.276203, 0.0, 5.932286], [3.038203, 2.762, 5.932286], [0.0, 0.0, 0.0], [2.762, 2.762, 0.0], [0.0, 0.0, 3.954857], [2.762, 2.762, 3.954857], [2.762, 0.0, 1.977429], [0.0, 2.762, 1.977429], [2.762, 0.0, 5.932286], [0.0, 2.762, 5.932286]]}, "structure_after_relaxing_A": {"symbols": ["O", "O", "O", "O", "O", "O", "O", "O", "O", "O", "O", "O", "Ta", "Ta", "Ta", "Ta", "K", "Na", "K", "Na"], "cell": [[5.524, 0.0, 0.0], [0.0, 5.524, 0.0], [0.0, -4e-05, 7.978553]], "positions": [[1.226007, 1.535953, 7.9787], [4.015701, 1.253702, -0.0001], [1.508299, 4.270257, 7.978653], [4.297993, 3.988006, -0.000147], [-0.000165, -1e-05, 1.994638], [2.762197, 2.76199, 1.994638], [1.508299, 1.253682, 3.989176], [4.297993, 1.535973, 3.989424], [1.226007, 3.987986, 3.989129], [4.015701, 4.270278, 3.989376], [5.524165, -3e-05, 5.983914], [2.761803, 2.76197, 5.983914], [0.0, 0.0, -0.0], [2.762, 2.762, -0.0], [0.0, -2e-05, 3.989276], [2.762, 2.76198, 3.989276], [2.761964, -1e-05, 1.994638], [-5e-05, 2.76199, 1.994638], [2.762036, -3e-05, 5.983914], [5e-05, 2.76197, 5.983914]]}}, {"material": "YAl₀.₅Sc₀.₅O₃", "is_an_ordered_model_of_an_alloy": true, "strains_along_the_cell_vectors_in_the_plane_percent": [2.16, 2.16], "principal_strains_in_the_plane_percent": [2.16, 2.16], "strain_along_the_growth_percent": -1.63, "mean_bonds_A": {"Al–O": 1.94, "Sc–O": 2.101}, "mean_B_O_B_angles_degrees": {"in the plane": 146.8, "across the plane": 142.6}, "electronic_permittivity_r2scan": 4.14, "share_of_exact_exchange": 0.242, "orbitals_of_the_edges_r2scan": {"valence": {"O 2p": 0.985, "Y 4d": 0.009}, "conduction": {"O 2s": 0.02, "O 2p": 0.062, "Al 3p": 0.012, "Sc 3d": 0.519, "Y 4d": 0.385}}, "gap_eV": {"r²SCAN": 4.874, "HSE06": 6.078, "dielectric-dependent hybrid": 6.76, "that hybrid with spin–orbit coupling": 6.756}, "structure_before_relaxing_A": {"symbols": ["O", "O", "O", "O", "O", "O", "O", "O", "O", "O", "O", "O", "Al", "Sc", "Sc", "Al", "Y", "Y", "Y", "Y"], "cell": [[5.524, 0.0, 0.0], [0.0, 5.524, 0.0], [0.0, 0.0, 7.549405]], "positions": [[1.2429, 1.5191, -0.188727], [4.0049, 1.2429, 0.188727], [1.5191, 4.2811, -0.188727], [4.2811, 4.0049, 0.188727], [0.276213, 0.0, 1.887351], [2.485787, 2.762, 1.887351], [1.2429, 1.5191, 3.963429], [4.0049, 1.2429, 3.585976], [1.5191, 4.2811, 3.963429], [4.2811, 4.0049, 3.585976], [-0.276213, 0.0, 5.662054], [3.038213, 2.762, 5.662054], [0.0, 0.0, 0.0], [2.762, 2.762, 0.0], [0.0, 0.0, 3.774702], [2.762, 2.762, 3.774702], [2.762, 0.0, 1.887351], [0.0, 2.762, 1.887351], [2.762, 0.0, 5.662054], [0.0, 2.762, 5.662054]]}, "structure_after_relaxing_A": {"symbols": ["O", "O", "O", "O", "O", "O", "O", "O", "O", "O", "O", "O", "Al", "Sc", "Sc", "Al", "Y", "Y", "Y", "Y"], "cell": [[5.524, 0.0, 0.0], [0.0, 5.524, 0.0], [-9.2e-05, 0.0, 7.52256]], "positions": [[1.029087, 1.62513, 7.10275], [3.92652, 1.04329, 0.410612], [1.597388, 4.48071, 7.111947], [4.494821, 3.89887, 0.41981], [0.596845, 0.217554, 1.788848], [2.165109, 2.979554, 1.972431], [1.164474, 1.71871, 4.171892], [3.791133, 1.13687, 3.34147], [1.732775, 4.38713, 4.181089], [4.359434, 3.80529, 3.350667], [4.927063, -0.217554, 5.733711], [3.358799, 2.544446, 5.550128], [0.0, -0.0, -0.0], [2.762, 2.762, -0.0], [-4.6e-05, -0.0, 3.76128], [2.761954, 2.762, 3.76128], [2.816941, -0.30948, 1.892931], [-0.054987, 2.45252, 1.868349], [2.706967, 0.30948, 5.629629], [0.054895, 3.07148, 5.654211]]}}], "superlattice": {"thicknesses_A": {"K₀.₅Na₀.₅TaO₃": 21.9, "YAl₀.₅Sc₀.₅O₃": 24.4}, "atoms_held": [1, 3, 6, 8, 11, 14, 17, 20, 23, 26, 29, 31, 34, 36, 39, 42, 45, 48, 51, 53, 56, 59, 63, 66, 70, 73, 76, 79, 82, 85, 89, 92, 95, 98, 102, 105, 108, 111, 115, 118], "structure_before_relaxing_A": {"symbols": ["O", "O", "O", "O", "O", "O", "O", "O", "O", "O", "O", "O", "O", "O", "O", "O", "O", "O", "O", "O", "O", "O", "O", "O", "O", "O", "O", "O", "O", "O", "O", "O", "O", "Ta", "Ta", "Ta", "Ta", "Ta", "Ta", "Ta", "Ta", "Ta", "Ta", "Ta", "K", "K", "K", "Na", "Na", "Na", "K", "K", "Na", "Na", "Na", "O", "O", "O", "O", "O", "O", "O", "O", "O", "O", "O", "O", "O", "O", "O", "O", "O", "O", "O", "O", "O", "O", "O", "O", "O", "O", "O", "O", "O", "O", "O", "O", "O", "O", "O", "O", "O", "O", "O", "Al", "Al", "Al", "Sc", "Sc", "Sc", "Sc", "Sc", "Sc", "Sc", "Al", "Al", "Al", "Y", "Y", "Y", "Y", "Y", "Y", "Y", "Y", "Y", "Y", "Y", "Y", "Y"], "cell": [[5.524, 0.0, 0.0], [0.0, 5.524, 0.0], [-0.000299, -0.00011, 46.389341]], "positions": [[1.226007, 1.535993, 0.000147], [1.226007, 1.535953, 7.9787], [1.226007, 1.535913, 15.957253], [4.015701, 1.253662, 7.978453], [4.015701, 1.253622, 15.957006], [1.508299, 4.270297, 0.0001], [1.508299, 4.270257, 7.978653], [1.508299, 4.270217, 15.957206], [4.297993, 3.987966, 7.978406], [4.297993, 3.987926, 15.956959], [5.523835, 5.52399, 1.994638], [5.523835, 5.52395, 9.973191], [5.523835, 5.52391, 17.951744], [2.762197, 2.76199, 1.994638], [2.762197, 2.76195, 9.973191], [2.762197, 2.76191, 17.951744], [1.508299, 1.253682, 3.989176], [1.508299, 1.253642, 11.967729], [1.508299, 1.253602, 19.946282], [4.297993, 1.535973, 3.989424], [4.297993, 1.535933, 11.967977], [4.297993, 1.535893, 19.94653], [1.226007, 3.987986, 3.989129], [1.226007, 3.987946, 11.967682], [1.226007, 3.987906, 19.946235], [4.015701, 4.270278, 3.989376], [4.015701, 4.270238, 11.967929], [4.015701, 4.270198, 19.946482], [0.000165, 5.52397, 5.983914], [0.000165, 5.52393, 13.962467], [2.761803, 2.76197, 5.983914], [2.761803, 2.76193, 13.962467], [2.761803, 2.76189, 21.94102], [0.0, 0.0, 0.0], [0.0, 5.52396, 7.978553], [0.0, 5.52392, 15.957106], [2.762, 2.76196, 7.978553], [2.762, 2.76192, 15.957106], [0.0, 5.52398, 3.989276], [0.0, 5.52394, 11.967829], [0.0, 5.5239, 19.946382], [2.762, 2.76198, 3.989276], [2.762, 2.76194, 11.967829], [2.762, 2.7619, 19.946382], [2.761964, 5.52399, 1.994638], [2.761964, 5.52395, 9.973191], [2.761964, 5.52391, 17.951744], [5.52395, 2.76199, 1.994638], [-5e-05, 2.76195, 9.973191], [-5e-05, 2.76191, 17.951744], [2.762036, 5.52397, 5.983914], [2.762036, 5.52393, 13.962467], [5e-05, 2.76197, 5.983914], [5e-05, 2.76193, 13.962467], [5e-05, 2.76189, 21.94102], [1.029156, 1.62502, 23.401851], [1.029064, 1.62502, 30.924411], [1.028972, 1.62502, 38.446971], [3.926497, 1.04318, 24.232273], [3.926405, 1.04318, 31.754833], [3.926313, 1.04318, 39.277393], [3.92652, 1.04329, 0.410612], [1.597457, 4.4806, 23.411048], [1.597365, 4.4806, 30.933608], [1.597273, 4.4806, 38.456168], [4.494798, 3.89876, 24.241471], [4.494706, 3.89876, 31.764031], [4.494614, 3.89876, 39.286591], [4.494821, 3.89887, 0.41981], [0.596822, 0.217444, 25.610509], [0.59673, 0.217444, 33.133069], [0.596638, 0.217444, 40.655629], [2.165086, 2.979444, 25.794092], [2.164994, 2.979444, 33.316652], [2.164902, 2.979444, 40.839212], [1.164451, 1.7186, 27.993553], [1.164359, 1.7186, 35.516113], [1.164267, 1.7186, 43.038673], [3.79111, 1.13676, 27.163131], [3.791018, 1.13676, 34.685691], [3.790926, 1.13676, 42.208251], [1.732752, 4.38702, 28.00275], [1.73266, 4.38702, 35.52531], [1.732568, 4.38702, 43.04787], [4.359411, 3.80518, 27.172328], [4.359319, 3.80518, 34.694888], [4.359227, 3.80518, 42.217448], [4.927132, 5.306336, 22.032812], [4.92704, 5.306336, 29.555372], [4.926948, 5.306336, 37.077932], [4.926856, 5.306336, 44.600492], [3.358776, 2.544336, 29.371789], [3.358684, 2.544336, 36.894349], [3.358592, 2.544336, 44.416909], [-2.3e-05, 5.52389, 23.821661], [-0.000115, 5.52389, 31.344221], [-0.000207, 5.52389, 38.866781], [2.761977, 2.76189, 23.821661], [2.761885, 2.76189, 31.344221], [2.761793, 2.76189, 38.866781], [2.762, 2.762, 0.0], [-6.9e-05, 5.52389, 27.582941], [-0.000161, 5.52389, 35.105501], [-0.000253, 5.52389, 42.628061], [2.761931, 2.76189, 27.582941], [2.761839, 2.76189, 35.105501], [2.761747, 2.76189, 42.628061], [2.816918, 5.21441, 25.714592], [2.816826, 5.21441, 33.237152], [2.816734, 5.21441, 40.759712], [5.46899, 2.45241, 25.69001], [5.468898, 2.45241, 33.21257], [5.468806, 2.45241, 40.73513], [2.707036, 0.30937, 21.92873], [2.706944, 0.30937, 29.45129], [2.706852, 0.30937, 36.97385], [2.70676, 0.30937, 44.49641], [0.054872, 3.07137, 29.475872], [0.05478, 3.07137, 36.998432], [0.054688, 3.07137, 44.520992]]}, "structure_after_relaxing_A": {"symbols": ["O", "O", "O", "O", "O", "O", "O", "O", "O", "O", "O", "O", "O", "O", "O", "O", "O", "O", "O", "O", "O", "O", "O", "O", "O", "O", "O", "O", "O", "O", "O", "O", "O", "Ta", "Ta", "Ta", "Ta", "Ta", "Ta", "Ta", "Ta", "Ta", "Ta", "Ta", "K", "K", "K", "Na", "Na", "Na", "K", "K", "Na", "Na", "Na", "O", "O", "O", "O", "O", "O", "O", "O", "O", "O", "O", "O", "O", "O", "O", "O", "O", "O", "O", "O", "O", "O", "O", "O", "O", "O", "O", "O", "O", "O", "O", "O", "O", "O", "O", "O", "O", "O", "O", "Al", "Al", "Al", "Sc", "Sc", "Sc", "Sc", "Sc", "Sc", "Sc", "Al", "Al", "Al", "Y", "Y", "Y", "Y", "Y", "Y", "Y", "Y", "Y", "Y", "Y", "Y", "Y"], "cell": [[5.524, 0.0, 0.0], [0.0, 5.524, 0.0], [-0.000299, -0.00011, 46.389341]], "positions": [[1.130212, 1.515447, -0.473374], [1.226007, 1.535953, 7.9787], [1.232873, 1.507928, 15.940819], [4.015701, 1.253662, 7.978453], [4.036109, 1.275672, 16.000055], [1.606622, 4.406839, -0.483481], [1.508299, 4.270257, 7.978653], [1.485513, 4.246563, 15.900914], [4.297993, 3.987966, 7.978406], [4.261107, 4.002384, 15.991212], [5.672141, 5.625072, 2.002656], [5.523835, 5.52395, 9.973191], [5.609832, 5.40445, 17.962982], [2.517016, 2.764315, 2.069512], [2.762197, 2.76195, 9.973191], [2.600995, 2.75514, 17.951244], [1.456623, 1.287145, 4.108226], [1.508299, 1.253642, 11.967729], [1.650384, 1.076149, 20.198792], [4.243573, 1.497229, 3.945024], [4.297993, 1.535933, 11.967977], [4.412586, 1.615392, 19.666107], [1.235428, 4.037381, 4.091754], [1.226007, 3.987946, 11.967682], [1.153411, 3.898365, 20.125267], [4.055088, 4.235785, 3.930092], [4.015701, 4.270238, 11.967929], [3.856028, 4.403984, 19.921529], [-0.054336, 5.538905, 5.999603], [0.000165, 5.52393, 13.962467], [2.799932, 2.775064, 6.006983], [2.761803, 2.76193, 13.962467], [3.164494, 2.56902, 21.797672], [-0.047462, -0.018041, 0.084761], [-0.0, 5.52396, 7.978553], [0.001332, 5.519378, 15.96799], [2.762, 2.76196, 7.978553], [2.74803, 2.762828, 15.945346], [0.000414, 5.530055, 4.047656], [0.0, 5.52394, 11.967829], [-0.031295, 5.596396, 19.978017], [2.742448, 2.762012, 3.972266], [2.762, 2.76194, 11.967829], [2.754416, 2.836744, 19.934886], [2.750025, 5.505917, 2.066023], [2.761964, 5.52395, 9.973191], [2.752084, 5.557386, 17.916043], [5.559712, 2.739018, 2.18124], [-5e-05, 2.76195, 9.973191], [0.020838, 2.84511, 17.877742], [2.760971, 5.518531, 5.995056], [2.762036, 5.52393, 13.962467], [-0.011731, 2.754828, 6.021421], [5e-05, 2.76193, 13.962467], [-0.029853, 2.977835, 22.068933], [1.150275, 1.57325, 23.45877], [1.029064, 1.62502, 30.924411], [1.031769, 1.621708, 38.436434], [3.968792, 1.086095, 24.12153], [3.926405, 1.04318, 31.754833], [3.933035, 1.038141, 39.264512], [3.864608, 0.984717, 0.05808], [1.681151, 4.551154, 23.474343], [1.597365, 4.4806, 30.933608], [1.602342, 4.474601, 38.446167], [4.467879, 4.010957, 24.200654], [4.494706, 3.89876, 31.764031], [4.498692, 3.89153, 39.265161], [4.642161, 3.739992, 0.240439], [0.594678, 0.236848, 25.622495], [0.59673, 0.217444, 33.133069], [0.609131, 0.20592, 40.614048], [2.166719, 3.009364, 25.790661], [2.164994, 2.979444, 33.316652], [2.168042, 2.961756, 40.813393], [1.191532, 1.728715, 28.003104], [1.164359, 1.7186, 35.516113], [1.175229, 1.686993, 43.006209], [3.814433, 1.177739, 27.12061], [3.791018, 1.13676, 34.685691], [3.800308, 1.118661, 42.190515], [1.744885, 4.401766, 28.005114], [1.73266, 4.38702, 35.52531], [1.744158, 4.375087, 42.987172], [4.369178, 3.829737, 27.148464], [4.359319, 3.80518, 34.694888], [4.372008, 3.78356, 42.1613], [5.122238, 5.521646, 21.890333], [4.927348, 5.314144, 29.550852], [4.926948, 5.306336, 37.077932], [4.945468, 5.242667, 44.490931], [3.374686, 2.55193, 29.368771], [3.358684, 2.544336, 36.894349], [3.34767, 2.574365, 44.373147], [0.089866, 5.544188, 23.811728], [-0.000115, 5.52389, 31.344221], [0.003857, 5.51768, 38.843508], [2.714646, 2.80137, 23.82534], [2.761885, 2.76189, 31.344221], [2.765068, 2.756641, 38.84989], [2.828056, 2.805684, 0.046314], [0.014162, 5.552807, 27.572706], [-0.000161, 5.52389, 35.105501], [0.023777, 5.483494, 42.552153], [2.774889, 2.783444, 27.57686], [2.761839, 2.76189, 35.105501], [2.769208, 2.765211, 42.594451], [2.845285, 5.244937, 25.691959], [2.816826, 5.21441, 33.237152], [2.826582, 5.200365, 40.730601], [5.464811, 2.493339, 25.624782], [5.468898, 2.45241, 33.21257], [5.476087, 2.435447, 40.695385], [2.825659, 0.292519, 22.138936], [2.707072, 0.317489, 29.45016], [2.706852, 0.30937, 36.97385], [2.72208, 0.342731, 44.424489], [0.065826, 3.082854, 29.461935], [0.05478, 3.07137, 36.998432], [0.053217, 3.010949, 44.47795]]}}, "run_times": ["r²SCAN relaxation of a strained layer in the DFT code, 4 runs (20 atoms): 28 to 57 s each on 16 vCPUs (Intel Xeon).", "r²SCAN bands and permittivity of a strained layer in the DFT code, 2 runs (20 atoms): 89 to 131 s each on 16 vCPUs (AMD EPYC, Intel Xeon).", "r²SCAN, HSE06, dielectric-dependent hybrid and spin–orbit levels of a strained layer in the DFT code, 2 runs (20 atoms): 82 to 134 s each on 16 vCPUs (AMD EPYC, Intel Xeon).", "r²SCAN relaxation of the superlattice (120 atoms): 238 s on 16 vCPUs (Intel Xeon)."]}